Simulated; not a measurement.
{"fragment": "CH3NCCH", "formula": "C3H4N", "face": "ScSi(010)", "about": "Part of a network of reactions for the thermal atomic layer deposition of ScSi on itself. The slab was cut from the crystal at rev-vdW-DF2's lattice (a = 3.975, b = 9.870, c = 3.658 Å), and is 7.6 Å thick, with its lowest 50% of atoms held and Sc and Si outermost. In rev-vdW-DF2 it had the lowest surface energy of 26 endings of 9 low-index faces that aren't polar, each in its smallest cell, at chemical potentials midway between those of the film's equilibria with its two neighbouring solids. In rev-vdW-DF2's tests of this slab with Cl, CO and an adatom, a finer k-mesh than the energies' moved an energy of adsorption by up to 0.01 eV (0.6%), a wider cell (where the site was the same) by 0.007 eV (0.3%), and more held layers by 0.02 eV (1.1%), where the percentages are of those energies' mean size. Its low work function can bring the program's warning of density in the vacuum, but 7.5 Å more vacuum moved the energies of HN(CH₃)₂, CH₃ and Br by at most 0.001 eV (0.1% of their binding).", "method": "Plane-wave PAW DFT. rev-vdW-DF2 made the structures and vibrations, from starts that learned potentials proposed, and r²SCAN+rVV10, optB88-vdW and RPBE are single points on those structures. optB88-vdW is close kin to rev-vdW-DF2, so their agreement shows little, and RPBE has no dispersion, so it binds large fragments too weakly. A star marks what is adsorbed. Each fragment is alone in its cell on a clean face, where a film that grows is crowded and rough. Energies are electronic, with no zero-point energy unless they say so. The slab is Sc32Si32, with its lowest 32 atoms held, in a cell of 1.16 nm² by 25 Å, with a dipole correction. Its k-mesh is 2×2 shifted for structures and 3×3 for energies, which are extrapolated from a Gaussian smearing of 0.2 eV. Each energy had a search for lower electronic states. rev-vdW-DF2's also tested for a magnet, and the other methods have spin only where it found one. Free molecules and solids were relaxed in rev-vdW-DF2 too, in cells and meshes of their own, and each method has one cutoff for them and the slab. Atoms count as bonded within 1.22 times the sum of their covalent radii plus 0.1 Å, and hollows of different stacking aren't told apart. Wavenumbers are with the slab held still, so by the reduced mass the stretch of a bond to one of its atoms is too low, by up to about half where that atom is much the lighter.", "search": "The learned potential PET-MAD relaxed 112 starts, which were made by docking it at random sites. It then tried 64 changes to the lowest. Another learned potential relaxed 144 more starts. DFT relaxed 2 of the proposed structures.", "known_errors": ["Against 9 binding energies of H, O and small molecules on Ru, Rh and Ir, derived from measurements, the mean absolute error was 0.33 eV (29% of the mean size) in rev-vdW-DF2, 0.49 (43%) in r²SCAN+rVV10, 0.33 (29%) in optB88-vdW and 0.29 (25%) in RPBE. In rev-vdW-DF2, all of them were too strong. RPBE's error is mostly that of NH₃ and two alkanes, which it binds too weakly or not at all. In rev-vdW-DF2, 7 differences between them of over 0.2 eV (0.61 on average) were 25% off, and 100% had the right sign. So rev-vdW-DF2 missed our pass mark (0.2 eV and 25%, with differences under 50% off and 85% right in sign). Trends between faces are barely tested. No measured case had a halogen, a precursor or a large ligand, or was on Mo or a compound.", "A random 75 early fragments were searched again, about three times as hard and from another seed. In rev-vdW-DF2 that found a state over 0.1 eV lower (3% of a mean formation energy) in 6 of them, by at most 0.8 eV. The larger ones among them had had about 50 to 65 starts on PET-MAD, where later ones have 112."], "formation_energy_eV": {"reaction": "3 CH4(g) + NH3(g) → CH3NCCH* + 5.5 H2(g)", "rev-vdW-DF2": 2.59, "r²SCAN+rVV10": 3.04, "optB88-vdW": 2.43, "RPBE": 3.87, "range": "1.44 eV, 48% of their mean size (0.61 eV without RPBE)", "signs": "agree"}, "in_rev-vdW-DF2": {"bonded": "C to 2 Sc; C to 4 Sc and 1 Si; N to 2 Sc", "bonds_to_the_slab_Å": {"C1–Sc(s)": [2.33, 2.33], "C3–Si(s)": [1.92], "C3–Sc(s)": [2.71, 2.71, 2.75, 2.75], "N4–Sc(s)": [2.3, 2.3]}, "own_bonds_Å": {"C1–H2": 1.1, "C1–C3": 1.4, "C3–N4": 1.4, "N4–C5": 1.46, "C5–H6": 1.1, "C5–H7": 1.11, "C5–H8": 1.11}, "bader_charge_e": -2.1, "bader_charges_e": {"C1": -0.66, "H2": -0.01, "C3": -0.52, "N4": -1.21, "C5": 0.32, "H6": -0.0, "H7": -0.01, "H8": -0.01}, "work_function_eV": {"clean": 2.93, "with_it": 3.03}, "d_band_centre_of_the_bonded_atoms_when_clean_eV": 1.38, "largest_move_of_a_slab_atom_Å": 0.43, "wavenumbers_cm-1": "106 142 184 224 234 270 317 403 466 653 674 843 1020 1084 1097 1124 1314 1394 1428 1445 2881 2920 2943 2990", "poses_and_their_eV_above_it_on_the_structures_mesh": [["C to 2 Sc; C to 4 Sc and 1 Si; N to 2 Sc", 0.0], ["C to 1 Sc; N to 1 Sc", 0.9]], "structure_Å": "C1 0.00 0.00 1.65; H2 -0.07 0.06 2.75; C3 0.94 -0.86 1.07; N4 1.90 -1.75 1.56; C5 2.02 -1.86 3.01; H6 2.81 -2.59 3.26; H7 1.07 -2.20 3.47; H8 2.27 -0.89 3.48; Sc(s) -1.61 -0.76 0.14; Sc(s) 0.62 1.67 0.14; Si(s) 0.94 -0.86 -0.85; Sc(s) 3.50 -0.96 0.11; Sc(s) 1.25 -3.41 0.10"}, "run_times": ["a search for a fragment's poses with the learned potential PET-MAD (72 atoms): 437 s on 16 vCPUs (AMD EPYC).", "relaxations with a learned potential, and not DFT (72 atoms): 22 s on one shared H100.", "rev-vdW-DF2 relaxation of a slab, 3 runs (64 to 72 atoms): 50 to 81 s each on 16 vCPUs (AMD EPYC, Intel Xeon).", "rev-vdW-DF2 single point on a slab, with a search for lower electronic states, 3 runs (64 to 72 atoms): 26 to 398 s each on 16 vCPUs (AMD EPYC, Intel Xeon).", "r²SCAN+rVV10 single point on a slab, with a search for lower electronic states, 2 runs (64 to 72 atoms): 99 to 230 s each on 16 vCPUs (AMD EPYC, Intel Xeon).", "optB88-vdW single point on a slab, with a search for lower electronic states, 2 runs (64 to 72 atoms): 34 to 40 s each on 16 vCPUs (AMD EPYC).", "RPBE single point on a slab, with a search for lower electronic states, 2 runs (64 to 72 atoms): 48 to 73 s each on 16 vCPUs (Intel Xeon).", "rev-vdW-DF2 force constants of an adsorbate by finite differences in the DFT code, 2 runs (72 atoms): 382 to 472 s each on 16 vCPUs (AMD EPYC, Intel Xeon)."]}